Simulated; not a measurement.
{"formula": "Rb2SrP2O6", "space_group": "C2/m", "property": "effective masses", "method": {"name": "r²SCAN without spin–orbit coupling or phonons, as the bare bands' conductivity masses, averaged over each edge's carriers at 300 K", "program": "The DFT code and BoltzTraP2 26.3.1", "known_error": "In our tests against HSE06 with spin–orbit coupling, r²SCAN's mean masses were 8% off for the electrons of 12 semiconductors and 13% off for the holes of nine, which were mostly too light."}, "notes": ["A carrier's mass is the harmonic mean over directions.", "The distance to the next band is the least at one k-point, among the states within 0.1 eV of the edge.", "Coordinates of k are in the reciprocal axes of the conventional cell.", "The remaining notes are on the crystal's structure and ground state.", "The gap in r²SCAN is typically 20 to 30% too narrow, by our tests."], "values": {"electron_mass_mₑ": 0.62, "electron_masses_by_direction_mₑ": {"at 9° from the normal to the bc plane": 0.55, "along b": 0.59, "at 9° from c": 0.78}, "electron_density_of_states_mass_mₑ": 0.62, "effective_density_of_conduction_states_at_300_K_per_cm3": 1.2e+19, "conduction_bottom_at": "Γ", "distance_to_the_next_conduction_band_eV": 1.03, "hole_mass_mₑ": 1.6, "hole_masses_by_direction_mₑ": {"at 13° from c": 0.9, "along b": 2.3, "at 13° from the normal to the bc plane": 3.4}, "hole_density_of_states_mass_mₑ": 1.7, "effective_density_of_valence_states_at_300_K_per_cm3": 5.8e+19, "valence_top_at": "zone-boundary point k = (0, 0, 0.5)", "distance_to_the_next_valence_band_eV": 0.57}, "structure": {"cell": {"a": 10.479, "b": 5.996, "c": 6.954, "beta": 122.39}, "sites": [["Rb", "4i", 0.2191, 0, 0.6938], ["Sr", "2a", 0, 0, 0], ["P", "4i", 0.4517, 0, 0.3162], ["O", "4i", 0.2795, 0, 0.1999], ["O", "8j", 0.0097, 0.2875, 0.2643]], "relaxed_in": "r²SCAN", "starting_structure": "a calculated one from the Alexandria database"}, "ground_state": {"method": "r²SCAN", "program": "dft", "energy_above_hull_meV_per_atom": 3, "magnetic_order": "none"}, "run_times": {"this_property": ["r²SCAN single point with band energies (11 atoms, 60 k-points, bands at 86 k-points): 21 s on 4 vCPUs (Intel Xeon).", "r²SCAN single point with band energies, 4 runs (11 atoms, 60 k-points): from 7 s (bands at 261 k-points) to 12 s (bands at 320 k-points) on 16 vCPUs (Intel Xeon), summing to 36 s.", "BoltzTraP2, band interpolation and Boltzmann transport (11 atoms, 2 bands, 603 irreducible k-points): 5 s on 4 vCPUs (Intel Xeon).", "Together these used 11 vCPU-minutes."]}}